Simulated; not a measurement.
{"material": "amorphous SiO₂/largely crystalline HfO₂ with an oxide layer of 75% Lu and 25% V", "family": "dipole layers between amorphous silica and largely crystalline hafnia", "design": {"dopant": "Lu", "codopant": "V", "share": 25}, "added_cations_1e14_per_cm2": {"Lu": 5.44, "V": 1.81}, "method": "Learned potentials made this structure. NEP89 quenched the two films, and PET-MAD relaxed them, and then, with every mass set to 25 u, melted the middle of the stack at 5000 K, held it at 3200 K for 4.5 ps, cooled it to 1400 K in 9 ps and then to 100 K, and relaxed it. r²SCAN at 500 eV (PAW, Γ point, dipole correction) then relaxed it for up to 12 steps, towards 0.12 eV/Å. Atoms tagged 0 stayed where the potentials put them, and those tagged 2 moved as one body. The undoped stacks' and crystalline oxides' values were calculated beforehand in the DFT code, with the same PAW files. A threshold shift is the vacuum step of a blank, which is the same stack with a layer of HfO₂, less this stack's.", "check_against_measurements": "This method missed its check: for six elements, differences between mean shifts were 0.32 V off, where 0.25 was allowed and predicting no change gives 0.44. That supports a large change's direction, and not its size. The other quantities are unchecked. No measured shift was compared for Lu. No measured shift was compared for V.", "limits": "There is no silicon channel, gate metal or fixed charge, and the layer was put at the interface by hand. The potentials have no explicit long-range electrostatics. PET-MAD's energies favour large dipoles more than r²SCAN's do, so it probably exaggerates differences between layers. The slab's free faces can set its gap. The melt's height is fixed by an assumed volume for each oxide, which the added thickness mostly repeats.", "note": "This is one small glass. Its step scatters from glass to glass by 0.6 to 1.2 V, depending on the layer, so only the mean of many is a prediction. A state's shares are as the DFT code divides it among the atoms, and another division would give other shares.", "zero_of_the_shifts": "The blank only adds HfO₂ to HfO₂, which should shift nothing, yet its vacuum step lies 0.26 ± 0.05 V from that of the stack with no layer, for an unknown cause. So the zero of these shifts is unsure by about that much, and those from the blank were mostly more negative than the measured ones. This layer's mean shift is negative from the blank and positive from the stack with no layer, so the calculation doesn't show which way it moves a threshold.", "threshold_shift_of_all_cells_V": {"mean": -0.107, "standard_error": 0.081, "cells": 127, "mean_from_the_stack_with_no_layer": 0.166}, "r2SCAN": {"vacuum_step_hafnia_less_silica_eV": -1.588, "slab_gap_eV": 2.38, "highest_filled_state_shares": {"Si": 0.03, "O": 0.91, "Hf": 0.0, "Lu": 0.05, "V": 0.0}, "lowest_empty_state_shares": {"Si": 0.01, "O": 0.28, "Hf": 0.0, "Lu": 0.01, "V": 0.7}, "threshold_shift_V": 0.966, "largest_force_left_eV_per_angstrom": 0.622, "dopants": {"Lu": {"effective_coordination_number": 5.42, "oxygen_bond_angstrom": 2.216, "share_of_its_oxygens_on_Si": 0.43, "share_of_its_oxygens_on_Hf": 0.54}, "V": {"effective_coordination_number": 4.15, "oxygen_bond_angstrom": 1.746, "share_of_its_oxygens_on_Si": 0.5, "share_of_its_oxygens_on_Hf": 0.12}}, "Si_O_Si_bridges": 39, "oxygens_on_one_Si": 18, "O_O_bonds": 0}, "structure_from_the_learned_potentials": {"cell_angstrom": [10.5, 10.5, 30.0], "elements": "Si O O Si Si O O O O Si O O O Si O Si O Si O O O O Si O Si Si Si Si O O Si O O O Si Si Si Si O O O O Si O O O Si O O O O O O O O Si O O O O O O O O O Si O Si O Si O Si O O O Hf O O Hf O Hf Hf Hf O O Hf Hf O Hf O O O Hf O Hf O O O O O Hf Hf O O Hf O Hf O O O O O O Hf Hf O O Hf O O O O O Hf O Hf O O O Hf O Hf O O O Hf Hf O O Hf O O O O O Lu O O V O Lu Lu O Lu O O O O O O Lu Lu V O O O", "tags": "0111101011101010110111000111001100110100100001010011111111011110001000012122112121212112222112111121222122111121111221221211222222122112121121211111111111111111111111", "positions_angstrom": [[6.169, 8.598, 8.825], [1.523, 4.651, 10.925], [9.899, 3.202, 10.091], [8.863, 10.103, 11.368], [9.131, 3.964, 16.22], [3.147, 6.063, 7.066], [0.859, 7.097, 11.601], [7.966, 6.501, 6.323], [5.344, 8.055, 10.113], [3.544, 9.508, 16.031], [9.757, 2.624, 16.823], [3.481, 0.656, 8.486], [5.197, 1.715, 16.869], [1.668, 5.991, 7.756], [7.454, 9.892, 12.076], [1.436, 3.488, 6.457], [2.302, 1.072, 20.267], [3.775, 2.009, 11.269], [7.749, 8.847, 9.017], [1.889, 4.029, 13.732], [4.014, 10.101, 14.568], [3.453, 6.558, 11.3], [9.06, 3.06, 6.803], [9.16, 4.525, 7.447], [2.323, 1.757, 8.674], [0.281, 3.711, 11.368], [4.147, 2.846, 16.389], [1.91, 6.251, 10.806], [2.502, 4.258, 5.444], [5.231, 5.897, 5.666], [8.621, 7.673, 9.837], [0.605, 2.296, 12.149], [0.892, 1.212, 9.195], [1.892, 6.64, 9.236], [4.696, 7.556, 11.504], [10.377, 1.357, 13.252], [6.396, 6.218, 6.81], [0.573, 4.969, 13.901], [6.425, 4.864, 7.747], [9.197, 1.808, 7.836], [4.886, 9.696, 16.966], [5.918, 7.503, 7.666], [6.14, 3.351, 7.17], [2.119, 2.193, 7.121], [5.834, 2.175, 8.24], [2.863, 2.555, 10.005], [3.899, 4.96, 6.094], [8.227, 7.357, 13.917], [10.445, 3.09, 5.862], [4.702, 3.563, 6.421], [7.679, 3.634, 15.519], [4.365, 8.948, 12.35], [10.049, 4.664, 12.547], [5.049, 1.306, 10.508], [5.826, 6.962, 12.513], [3.261, 9.94, 13.086], [1.857, 9.292, 13.332], [8.957, 0.765, 10.254], [7.493, 2.953, 6.288], [4.064, 2.834, 14.762], [7.943, 6.624, 10.826], [9.497, 8.703, 10.801], [3.195, 0.838, 12.253], [9.209, 6.753, 8.654], [0.376, 6.528, 6.836], [5.028, 0.92, 8.904], [9.968, 10.41, 12.587], [9.854, 1.72, 9.319], [5.696, 10.062, 8.404], [9.309, 6.097, 7.206], [1.32, 4.409, 7.817], [3.517, 3.902, 13.665], [7.354, 10.175, 22.738], [3.791, 3.398, 18.943], [2.101, 2.44, 24.504], [5.605, 3.811, 23.028], [3.088, 7.938, 15.899], [5.967, 6.858, 16.045], [3.856, 6.395, 24.131], [2.059, 6.25, 20.662], [2.104, 3.81, 23.031], [1.306, 7.398, 17.206], [9.104, 9.061, 23.031], [7.467, 0.374, 17.676], [5.607, 5.25, 24.555], [7.269, 2.164, 20.445], [0.4, 7.449, 20.431], [7.353, 7.649, 22.547], [0.356, 6.396, 24.131], [0.352, 7.648, 22.547], [9.104, 7.691, 24.504], [5.596, 8.334, 20.732], [0.943, 1.564, 16.561], [5.606, 10.5, 24.554], [4.196, 6.123, 15.948], [2.078, 8.84, 20.917], [0.47, 6.234, 18.697], [7.408, 3.38, 18.841], [2.101, 7.69, 24.506], [2.172, 3.586, 20.926], [2.104, 9.06, 23.032], [7.356, 6.396, 24.13], [3.849, 7.648, 22.548], [7.948, 8.344, 18.475], [0.354, 1.147, 24.129], [0.354, 10.174, 22.741], [2.168, 4.834, 19.182], [2.27, 10.276, 16.729], [5.583, 1.123, 20.247], [4.851, 4.299, 16.843], [0.35, 2.398, 22.545], [10.153, 4.376, 15.066], [9.021, 3.538, 20.891], [9.066, 4.806, 19.244], [7.451, 7.556, 20.317], [9.104, 10.499, 24.554], [3.848, 2.398, 22.545], [5.608, 4.472, 18.901], [0.356, 4.925, 22.741], [2.105, 10.499, 24.555], [2.917, 8.108, 18.577], [5.602, 2.441, 24.5], [9.191, 6.309, 20.594], [3.71, 7.53, 20.364], [2.107, 5.248, 24.556], [3.855, 1.147, 24.129], [9.102, 2.441, 24.5], [3.855, 4.924, 22.741], [5.602, 7.691, 24.503], [9.105, 3.812, 23.029], [8.809, 5.237, 17.176], [7.355, 1.148, 24.127], [3.854, 10.174, 22.741], [2.572, 2.614, 16.808], [0.338, 8.756, 18.823], [5.604, 9.062, 23.03], [3.904, 2.193, 20.512], [7.35, 2.4, 22.544], [5.636, 3.663, 20.856], [9.137, 9.958, 18.901], [9.106, 5.25, 24.554], [9.101, 8.883, 20.782], [7.355, 4.927, 22.739], [4.27, 5.882, 19.395], [10.176, 7.949, 16.275], [7.598, 5.764, 12.616], [0.915, 6.462, 14.258], [8.921, 2.05, 13.566], [6.298, 0.244, 16.49], [0.394, 3.776, 18.997], [0.184, 8.117, 13.214], [2.074, 10.01, 18.955], [0.64, 1.169, 14.643], [8.071, 7.426, 16.355], [4.093, 5.336, 14.149], [6.541, 1.242, 14.745], [6.806, 3.669, 13.012], [0.295, 0.72, 18.33], [8.869, 0.96, 20.178], [3.991, 3.316, 12.216], [0.366, 2.179, 20.369], [6.574, 8.776, 13.562], [7.393, 2.597, 14.156], [2.477, 5.678, 17.171], [7.07, 9.427, 15.58], [7.046, 5.871, 19.327]]}, "structure_after_r2SCAN": {"cell_angstrom": [10.5, 10.5, 30.0], "elements": "Si O O Si Si O O O O Si O O O Si O Si O Si O O O O Si O Si Si Si Si O O Si O O O Si Si Si Si O O O O Si O O O Si O O O O O O O O Si O O O O O O O O O Si O Si O Si O Si O O O Hf O O Hf O Hf Hf Hf O O Hf Hf O Hf O O O Hf O Hf O O O O O Hf Hf O O Hf O Hf O O O O O O Hf Hf O O Hf O O O O O Hf O Hf O O O Hf O Hf O O O Hf Hf O O Hf O O O O O Lu O O V O Lu Lu O Lu O O O O O O Lu Lu V O O O", "tags": "0111101011101010110111000111001100110100100001010011111111011110001000012122112121212112222112111121222122111121111221221211222222122112121121211111111111111111111111", "positions_angstrom": [[6.169, 8.598, 8.825], [1.497, 4.658, 10.826], [9.869, 3.195, 10.114], [8.866, 10.07, 11.321], [9.155, 4.165, 15.814], [3.147, 6.063, 7.066], [0.956, 7.044, 11.769], [7.966, 6.501, 6.323], [5.34, 8.004, 10.057], [3.672, 9.746, 15.735], [9.274, 2.712, 16.488], [3.481, 0.656, 8.486], [5.18, 1.928, 16.764], [1.668, 5.991, 7.756], [7.448, 9.892, 12.011], [1.436, 3.488, 6.457], [2.425, 1.309, 19.739], [3.807, 2.054, 11.17], [7.749, 8.847, 9.017], [2.087, 4.174, 13.491], [4.251, 10.214, 14.26], [3.485, 6.477, 11.245], [9.06, 3.06, 6.803], [9.16, 4.525, 7.447], [2.323, 1.757, 8.674], [0.304, 3.721, 11.349], [4.191, 3.09, 16.218], [1.914, 6.246, 10.808], [2.502, 4.258, 5.444], [5.231, 5.897, 5.666], [8.622, 7.671, 9.826], [0.726, 2.302, 12.064], [0.892, 1.212, 9.195], [1.892, 6.64, 9.236], [4.68, 7.528, 11.431], [10.396, 1.372, 13.095], [6.396, 6.218, 6.81], [0.771, 4.99, 13.869], [6.425, 4.864, 7.747], [9.197, 1.808, 7.836], [5.003, 9.89, 16.694], [5.918, 7.503, 7.666], [6.14, 3.351, 7.17], [2.119, 2.193, 7.121], [5.834, 2.175, 8.24], [2.903, 2.621, 9.924], [3.899, 4.96, 6.094], [8.328, 7.528, 13.761], [10.445, 3.09, 5.862], [4.702, 3.563, 6.421], [8.012, 4.292, 14.647], [4.264, 8.948, 12.151], [10.164, 4.663, 12.619], [5.082, 1.297, 10.492], [5.832, 7.032, 12.456], [3.266, 10.004, 12.914], [1.88, 9.412, 13.338], [8.964, 0.74, 10.223], [7.493, 2.953, 6.288], [4.2, 2.957, 14.582], [7.967, 6.613, 10.82], [9.531, 8.68, 10.765], [3.148, 0.904, 12.115], [9.209, 6.753, 8.654], [0.376, 6.528, 6.836], [5.028, 0.92, 8.904], [9.998, 10.394, 12.518], [9.854, 1.72, 9.319], [5.696, 10.062, 8.404], [9.309, 6.097, 7.206], [1.32, 4.409, 7.817], [3.694, 3.996, 13.464], [7.447, 10.441, 22.228], [3.929, 3.644, 18.454], [2.194, 2.705, 23.994], [5.698, 4.077, 22.518], [3.214, 8.166, 15.534], [6.068, 7.285, 15.45], [3.949, 6.66, 23.621], [2.147, 6.488, 20.142], [2.197, 4.075, 22.521], [1.381, 7.538, 16.632], [9.196, 9.327, 22.521], [7.472, 0.69, 17.57], [5.7, 5.515, 24.045], [7.384, 2.387, 19.948], [0.508, 7.706, 19.913], [7.446, 7.915, 22.037], [0.449, 6.662, 23.621], [0.444, 7.914, 22.037], [9.197, 7.956, 23.994], [5.68, 8.583, 20.226], [0.789, 2.149, 16.286], [5.699, 10.765, 24.044], [4.356, 6.363, 15.587], [2.151, 9.095, 20.412], [0.543, 6.438, 18.189], [7.512, 3.661, 18.389], [2.194, 7.955, 23.996], [2.252, 3.833, 20.399], [2.196, 9.326, 22.522], [7.449, 6.662, 23.62], [3.942, 7.914, 22.038], [8.05, 8.625, 18.032], [0.447, 1.412, 23.619], [0.447, 10.439, 22.231], [2.274, 5.054, 18.668], [2.446, 10.623, 16.319], [5.698, 1.354, 19.868], [5.037, 4.565, 16.457], [0.443, 2.663, 22.035], [10.674, 4.136, 15.143], [9.165, 3.82, 20.378], [9.176, 5.07, 18.766], [7.541, 7.821, 19.834], [9.197, 10.765, 24.044], [3.941, 2.663, 22.035], [5.74, 4.743, 18.485], [0.449, 5.191, 22.232], [2.198, 10.764, 24.045], [2.897, 8.298, 18.083], [5.694, 2.706, 23.99], [9.293, 6.574, 20.098], [3.782, 7.792, 19.853], [2.2, 5.514, 24.046], [3.948, 1.412, 23.619], [9.194, 2.706, 23.99], [3.948, 5.19, 22.231], [5.695, 7.956, 23.993], [9.198, 4.077, 22.519], [8.907, 5.51, 16.68], [7.448, 1.413, 23.617], [3.946, 10.439, 22.231], [2.576, 2.987, 16.502], [0.361, 8.993, 18.3], [5.697, 9.327, 22.52], [4.016, 2.413, 20.018], [7.443, 2.666, 22.034], [5.734, 3.914, 20.377], [9.21, 10.246, 18.498], [9.198, 5.515, 24.044], [9.182, 9.142, 20.313], [7.448, 5.192, 22.229], [4.385, 6.157, 18.908], [10.272, 8.323, 15.698], [7.586, 5.837, 12.639], [0.962, 6.462, 14.449], [8.924, 2.103, 13.165], [6.375, 0.532, 16.309], [0.503, 3.923, 18.332], [0.157, 8.199, 13.33], [2.102, 10.253, 18.417], [0.542, 1.292, 14.545], [8.205, 7.689, 15.999], [4.261, 5.45, 13.882], [6.66, 1.686, 14.732], [6.736, 3.628, 12.56], [0.334, 1.027, 17.914], [9.01, 1.221, 19.827], [4.112, 3.376, 12.037], [0.481, 2.421, 19.87], [6.453, 8.869, 13.524], [7.477, 2.803, 13.767], [2.636, 5.877, 16.732], [7.229, 9.802, 15.37], [7.177, 6.161, 18.786]]}, "run_times": ["melt and quench of 2 cells with the learned potential PET-MAD, 64 runs (166 atoms): 2,154 to 5,784 s each on 4 vCPUs (AMD EPYC, Intel Xeon).", "r²SCAN relaxation, 128 runs (166 atoms): 105 to 1,331 s each on 16 vCPUs (AMD EPYC, Intel Xeon).", "HSE06 single point, 4 runs (166 atoms): 448 to 877 s each on 16 vCPUs (AMD EPYC, Intel Xeon)."]}